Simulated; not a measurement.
{"material": "β-Al₀.₂₅Ga₁.₇₅O₃/β-Al₁.₂₅In₀.₂₅Ga₀.₅O₃ on β-Ga₂O₃(001)", "family": "junctions of β-Ga₂O₃'s alloys", "design": {"substrate": "beta-Ga2O3", "face": "001", "first": "beta-Al0.25Ga1.75O3", "second": "beta-Al1.25In0.25Ga0.5O3"}, "junction": "β-Al₀.₂₅Ga₁.₇₅O₃/β-Al₁.₂₅In₀.₂₅Ga₀.₅O₃ on β-Ga₂O₃(001)", "structure": "β-gallia", "substrate": "β-Ga₂O₃", "face": "(001)", "method": {"program": "dft", "version": "0.2.0 for most permittivities and relaxations of superlattices", "settings": "PAW at 520 eV. Each layer is relaxed in r²SCAN as a strained bulk crystal. Its band edges are those of a dielectric-dependent hybrid, which is PBE0 with its share of exact exchange set once to the inverse of the layer's electronic permittivity in r²SCAN. r²SCAN adds the shifts from a finer k-mesh and from spin–orbit coupling. The potentials at the atoms of an r²SCAN superlattice line up the two layers, whose middles are held while the interfaces relax, and the barriers are the mean of its two interfaces'."}, "check_against_measurements": {"summary": "The barrier for electrons was compared with 10 measured junctions of β-(Al,Ga)₂O₃ on β-Ga₂O₃ (Bhuiyan et al., 2020, 2021 and 2023; Wakabayashi et al., 2018), each a valence offset from photoemission plus measured gaps, with up to 52% Al, which was rounded to eighths. Its mean error was 0.07 eV in a value and 0.12 eV in a change between two junctions, but nine of the ten come from one laboratory and are uncertain by 0.15 to 0.2 eV, and four are on (100), which isn't offered here since its calculated value depends by up to 0.2 eV on where the alloy's cell is cut. The barrier for holes, on which the type of alignment rests, failed its check, and the face's effect, alloys with In or more Al, other substrates and the gaps are unchecked.", "properties": {"barrier for electrons": {"bar": "met", "least_change_taken_as_resolved": "0.2 eV"}}, "failed": {"barrier for holes": "an error in a change of 0.133 eV, against a bar of 0.06 and 0.125 for predicting no change"}}, "warnings": "An alloy is one small ordered cell, the interfaces are undoped, and the atoms don't vibrate. Whether a layer could be grown, or would relax its strain, separate or take another structure, is untested.", "definitions": "The barrier for electrons is the second layer's conduction edge less the first's, and that for holes is the first's valence edge less the second's. Of the four methods, the last is the result, and the only one that the check against measurements speaks of. The substrate only sets the lattice in the plane. Strain is positive under tension, against a lattice that in an alloy is interpolated linearly between calculated ones.", "barriers_from_the_first_layer_into_the_second_eV": {"r²SCAN": {"electrons": 0.438, "holes": -0.022}, "HSE06": {"electrons": 0.366, "holes": 0.006}, "dielectric-dependent hybrid": {"electrons": 0.473, "holes": 0.219}, "that hybrid with spin–orbit coupling": {"electrons": 0.473, "holes": 0.219}}, "calculated_alignment": "straddling (type I)", "layers": [{"material": "β-Al₀.₂₅Ga₁.₇₅O₃", "is_an_ordered_model_of_an_alloy": true, "strains_along_the_cell_vectors_in_the_plane_percent": [0.46, 0.53], "principal_strains_in_the_plane_percent": [0.46, 0.53], "strain_along_the_growth_percent": -0.31, "mean_bonds_A": {"Al–O": 1.949, "Ga–O": 1.999, "Ga–O in tetrahedra": 1.846}, "electronic_permittivity_r2scan": 3.67, "share_of_exact_exchange": 0.272, "orbitals_of_the_edges_r2scan": {"valence": {"O 2p": 0.985, "Ga 4p": 0.006, "Ga 3d": 0.006}, "conduction": {"O 2s": 0.313, "O 2p": 0.026, "Al 3s": 0.04, "Ga 4s": 0.609, "Ga 4p": 0.011}}, "gap_eV": {"r²SCAN": 3.146, "HSE06": 4.284, "dielectric-dependent hybrid": 5.231, "that hybrid with spin–orbit coupling": 5.231}, "structure_before_relaxing_A": {"symbols": ["O", "O", "O", "O", "O", "O", "O", "O", "O", "O", "O", "O", "Al", "Ga", "Ga", "Ga", "Ga", "Ga", "Ga", "Ga"], "cell": [[12.254, 0.0, 0.0], [0.0, 3.039, 0.0], [-1.379751, 0.0, 5.600458]], "positions": [[1.870137, 0.0, 0.61605], [7.997137, 1.5195, 0.61605], [5.723388, 0.0, 1.439318], [11.850388, 1.5195, 1.439318], [9.531107, 0.0, 2.4474], [3.404107, 1.5195, 2.4474], [1.343142, 0.0, 3.153058], [7.470142, 1.5195, 3.153058], [5.150861, 0.0, 4.16114], [-0.976139, 1.5195, 4.16114], [9.004112, 0.0, 4.984407], [2.877112, 1.5195, 4.984407], [7.654398, 0.0, 1.758544], [1.527398, 1.5195, 1.758544], [3.219851, 0.0, 3.841914], [9.346851, 1.5195, 3.841914], [10.868291, 0.0, 1.148094], [4.741291, 1.5195, 1.148094], [0.005958, 0.0, 4.452364], [6.132958, 1.5195, 4.452364]]}, "structure_after_relaxing_A": {"symbols": ["O", "O", "O", "O", "O", "O", "O", "O", "O", "O", "O", "O", "Al", "Ga", "Ga", "Ga", "Ga", "Ga", "Ga", "Ga"], "cell": [[12.254, 0.0, 0.0], [0.0, 3.039, 0.0], [-1.396486, 0.0, 5.599711]], "positions": [[1.843575, 0.0, 0.601526], [7.944416, 1.5195, 0.662049], [5.793474, 0.0, 1.457774], [11.838712, 1.5195, 1.433347], [9.459689, 0.0, 2.403429], [3.411451, 1.5195, 2.442727], [1.345476, 0.0, 3.159349], [7.452186, 1.5195, 3.119068], [5.154377, -0.0, 4.171498], [-1.017407, 1.5195, 4.142018], [8.970772, 0.0, 4.974599], [2.899218, 1.5195, 5.010889], [7.633197, -0.0, 1.765073], [1.512568, 1.5195, 1.756513], [3.24458, 0.0, 3.853358], [9.325012, 1.5195, 3.817096], [10.842099, -0.0, 1.146138], [4.790543, 1.5195, 1.178612], [-0.018542, 0.0, 4.432052], [6.149741, 1.5195, 4.47]]}}, {"material": "β-Al₁.₂₅In₀.₂₅Ga₀.₅O₃", "is_an_ordered_model_of_an_alloy": true, "strains_along_the_cell_vectors_in_the_plane_percent": [0.8, 1.13], "principal_strains_in_the_plane_percent": [0.8, 1.13], "strain_along_the_growth_percent": -0.26, "mean_bonds_A": {"In–O": 2.134, "Al–O": 1.962, "Al–O in tetrahedra": 1.788, "Ga–O in tetrahedra": 1.844}, "electronic_permittivity_r2scan": 3.31, "share_of_exact_exchange": 0.302, "orbitals_of_the_edges_r2scan": {"valence": {"O 2p": 0.978, "Al 3p": 0.013}, "conduction": {"O 2s": 0.276, "O 2p": 0.113, "In 5s": 0.172, "In 5p": 0.006, "Al 3s": 0.158, "Al 3p": 0.015, "Ga 4s": 0.255}}, "gap_eV": {"r²SCAN": 3.562, "HSE06": 4.656, "dielectric-dependent hybrid": 5.923, "that hybrid with spin–orbit coupling": 5.923}, "structure_before_relaxing_A": {"symbols": ["O", "O", "O", "O", "O", "O", "O", "O", "O", "O", "O", "O", "In", "Al", "Al", "Al", "Al", "Ga", "Al", "Ga"], "cell": [[12.254, 0.0, 0.0], [0.0, 3.039, 0.0], [-1.330361, 0.0, 5.552878]], "positions": [[1.87557, 0.0, 0.610817], [8.00257, 1.5195, 0.610817], [5.736081, 0.0, 1.42709], [11.863081, 1.5195, 1.42709], [9.55269, 0.0, 2.426608], [3.42569, 1.5195, 2.426608], [1.370949, 0.0, 3.12627], [7.497949, 1.5195, 3.12627], [5.187558, 0.0, 4.125788], [-0.939442, 1.5195, 4.125788], [9.048069, 0.0, 4.942061], [2.921069, 1.5195, 4.942061], [7.669907, 0.0, 1.743604], [1.542907, 1.5195, 1.743604], [3.253733, 0.0, 3.809274], [9.380733, 1.5195, 3.809274], [10.878416, 0.0, 1.13834], [4.751416, 1.5195, 1.13834], [0.045223, 0.0, 4.414538], [6.172223, 1.5195, 4.414538]]}, "structure_after_relaxing_A": {"symbols": ["O", "O", "O", "O", "O", "O", "O", "O", "O", "O", "O", "O", "In", "Al", "Al", "Al", "Al", "Ga", "Al", "Ga"], "cell": [[12.254, 0.0, 0.0], [0.0, 3.039, 0.0], [-1.34444, 0.0, 5.570399]], "positions": [[1.771008, -0.0, 0.628531], [8.062041, 1.5195, 0.434222], [5.576227, -0.0, 1.355261], [11.888185, 1.5195, 1.47193], [9.754545, 0.0, 2.533403], [3.273095, 1.5195, 2.394909], [1.315304, 0.0, 3.160436], [7.612996, 1.5195, 3.314046], [5.032021, -0.0, 4.028404], [-0.846893, 1.5195, 4.206352], [9.286461, 0.0, 5.048978], [2.86905, 1.5195, 4.842775], [7.683323, 0.0, 1.777602], [1.46433, 1.5195, 1.759263], [3.148393, -0.0, 3.738991], [9.542358, 1.5195, 3.937216], [10.997021, 0.0, 1.215784], [4.582564, 1.5195, 1.060501], [0.041254, 0.0, 4.460931], [6.042311, 1.5195, 4.334452]]}}], "superlattice": {"thicknesses_A": {"β-Al₀.₂₅Ga₁.₇₅O₃": 14.0, "β-Al₁.₂₅In₀.₂₅Ga₀.₅O₃": 13.9}, "atoms_held": [1, 4, 7, 10, 13, 16, 19, 21, 23, 25, 26, 28, 31, 34, 37, 39, 41, 44, 46, 48, 51, 53, 54, 56, 58, 60, 63, 66, 69, 72, 75, 78, 80, 82, 85, 88, 91, 93, 95, 98], "structure_before_relaxing_A": {"symbols": ["O", "O", "O", "O", "O", "O", "O", "O", "O", "O", "O", "O", "O", "O", "O", "O", "O", "O", "O", "O", "O", "O", "O", "O", "O", "O", "O", "O", "O", "O", "Al", "Al", "Al", "Ga", "Ga", "Ga", "Ga", "Ga", "Ga", "Ga", "Ga", "Ga", "Ga", "Ga", "Ga", "Ga", "Ga", "Ga", "Ga", "Ga", "O", "O", "O", "O", "O", "O", "O", "O", "O", "O", "O", "O", "O", "O", "O", "O", "O", "O", "O", "O", "O", "O", "O", "O", "O", "O", "O", "O", "O", "O", "In", "In", "Al", "Al", "Al", "Al", "Al", "Al", "Al", "Al", "Al", "Al", "Ga", "Ga", "Al", "Al", "Al", "Ga", "Ga", "Ga"], "cell": [[12.254, 0.0, 0.0], [0.0, 3.039, 0.0], [5.401685, 0.0, 27.925275]], "positions": [[1.843575, 0.0, 0.601526], [12.701089, 0.0, 6.201237], [11.304603, 0.0, 11.800948], [7.944416, 1.5195, 0.662049], [6.54793, 1.5195, 6.26176], [5.151444, 1.5195, 11.861471], [5.793474, 0.0, 1.457774], [4.396988, 0.0, 7.057485], [3.000502, 0.0, 12.657196], [11.838712, 1.5195, 1.433347], [10.442226, 1.5195, 7.033058], [9.04574, 1.5195, 12.632769], [9.459689, 0.0, 2.403429], [8.063203, 0.0, 8.00314], [6.666717, 0.0, 13.602851], [3.411451, 1.5195, 2.442727], [2.014965, 1.5195, 8.042438], [12.872479, 1.5195, 13.642149], [1.345476, 0.0, 3.159349], [12.20299, 0.0, 8.75906], [7.452186, 1.5195, 3.119068], [6.0557, 1.5195, 8.718779], [5.154377, 0.0, 4.171498], [3.757891, 0.0, 9.771209], [11.236593, 1.5195, 4.142018], [9.840107, 1.5195, 9.741729], [8.970772, 0.0, 4.974599], [7.574286, 0.0, 10.57431], [2.899218, 1.5195, 5.010889], [13.756732, 1.5195, 10.6106], [7.633197, 0.0, 1.765073], [6.236711, 0.0, 7.364784], [4.840225, 0.0, 12.964495], [1.512568, 1.5195, 1.756513], [12.370082, 1.5195, 7.356224], [10.973596, 1.5195, 12.955935], [3.24458, 0.0, 3.853358], [1.848094, 0.0, 9.453069], [9.325012, 1.5195, 3.817096], [7.928526, 1.5195, 9.416807], [10.842099, 0.0, 1.146138], [9.445613, 0.0, 6.745849], [8.049127, 0.0, 12.34556], [4.790543, 1.5195, 1.178612], [3.394057, 1.5195, 6.778323], [14.251571, 1.5195, 12.378034], [12.235458, 0.0, 4.432052], [10.838972, 0.0, 10.031763], [6.149741, 1.5195, 4.47], [4.753255, 1.5195, 10.069711], [9.861573, 0.0, 17.413008], [8.517133, 0.0, 22.983407], [3.898606, 1.5195, 17.218699], [14.808166, 1.5195, 22.789098], [13.666792, 0.0, 18.139738], [12.322352, 0.0, 23.710137], [7.72475, 1.5195, 18.256407], [6.38031, 1.5195, 23.826806], [5.59111, 0.0, 19.31788], [16.50067, 0.0, 24.888279], [11.36366, 1.5195, 19.179386], [10.01922, 1.5195, 24.749785], [10.750309, 0.0, 14.374514], [9.405869, 0.0, 19.944913], [8.061429, 0.0, 25.515312], [4.794001, 1.5195, 14.528124], [15.703561, 1.5195, 20.098523], [14.359121, 1.5195, 25.668922], [14.467026, 0.0, 15.242482], [13.122586, 0.0, 20.812881], [11.778146, 0.0, 26.38328], [8.588112, 1.5195, 15.42043], [7.243672, 1.5195, 20.990829], [5.899232, 1.5195, 26.561228], [6.467466, 0.0, 16.263056], [5.123026, 0.0, 21.833455], [16.032586, 0.0, 27.403854], [12.304055, 1.5195, 16.056853], [10.959615, 1.5195, 21.627252], [9.615175, 1.5195, 27.197651], [15.773888, 0.0, 18.562079], [14.429448, 0.0, 24.132478], [9.554895, 1.5195, 18.54374], [8.210455, 1.5195, 24.114139], [12.583398, 0.0, 14.953069], [11.238958, 0.0, 20.523468], [9.894518, 0.0, 26.093867], [6.723363, 1.5195, 15.151294], [5.378923, 1.5195, 20.721693], [16.288483, 1.5195, 26.292092], [6.833586, 0.0, 18.000261], [5.489146, 0.0, 23.57066], [12.673129, 1.5195, 17.844978], [11.328689, 1.5195, 23.415377], [9.476259, 0.0, 15.675009], [8.131819, 0.0, 21.245408], [6.787379, 0.0, 26.815807], [3.223316, 1.5195, 15.54853], [14.132876, 1.5195, 21.118929], [12.788436, 1.5195, 26.689328]]}, "structure_after_relaxing_A": {"symbols": ["O", "O", "O", "O", "O", "O", "O", "O", "O", "O", "O", "O", "O", "O", "O", "O", "O", "O", "O", "O", "O", "O", "O", "O", "O", "O", "O", "O", "O", "O", "Al", "Al", "Al", "Ga", "Ga", "Ga", "Ga", "Ga", "Ga", "Ga", "Ga", "Ga", "Ga", "Ga", "Ga", "Ga", "Ga", "Ga", "Ga", "Ga", "O", "O", "O", "O", "O", "O", "O", "O", "O", "O", "O", "O", "O", "O", "O", "O", "O", "O", "O", "O", "O", "O", "O", "O", "O", "O", "O", "O", "O", "O", "In", "In", "Al", "Al", "Al", "Al", "Al", "Al", "Al", "Al", "Al", "Al", "Ga", "Ga", "Al", "Al", "Al", "Ga", "Ga", "Ga"], "cell": [[12.254, 0.0, 0.0], [0.0, 3.039, 0.0], [5.401685, 0.0, 27.925275]], "positions": [[1.826763, 0.0, 0.559312], [12.701089, 0.0, 6.201237], [11.286026, 0.0, 11.818886], [7.897439, 1.5195, 0.658156], [6.54793, 1.5195, 6.26176], [5.201477, 1.5195, 11.883171], [5.769529, 0.0, 1.427235], [4.396988, 0.0, 7.057485], [3.041357, 0.0, 12.685533], [11.849195, 1.5195, 1.495267], [10.442226, 1.5195, 7.033058], [9.036378, 1.5195, 12.626599], [9.448134, 0.0, 2.390973], [8.063203, 0.0, 8.00314], [6.722832, 0.0, 13.705295], [3.407981, 1.5195, 2.418926], [2.014965, 1.5195, 8.042438], [12.85815, 1.5195, 13.643382], [1.352271, 0.0, 3.160629], [12.20299, 0.0, 8.75906], [7.44488, 1.5195, 3.115264], [6.0557, 1.5195, 8.718779], [5.154017, 0.0, 4.164123], [3.757891, 0.0, 9.771209], [11.229244, 1.5195, 4.157453], [9.840107, 1.5195, 9.741729], [8.970772, 0.0, 4.974599], [7.571394, 0.0, 10.583773], [2.899218, 1.5195, 5.010889], [13.770384, 1.5195, 10.623648], [7.608773, 0.0, 1.771166], [6.236711, 0.0, 7.364784], [4.913512, 0.0, 13.00922], [1.521903, 1.5195, 1.735563], [12.370082, 1.5195, 7.356224], [10.9443, 1.5195, 12.975093], [3.239327, 0.0, 3.847038], [1.848094, 0.0, 9.453069], [9.324563, 1.5195, 3.81517], [7.928526, 1.5195, 9.416807], [10.868643, 0.0, 1.170514], [9.445613, 0.0, 6.745849], [8.03631, 0.0, 12.364197], [4.763967, 1.5195, 1.128745], [3.394057, 1.5195, 6.778323], [14.265536, 1.5195, 12.390959], [12.235458, 0.0, 4.432052], [10.8372, 0.0, 10.04235], [6.149741, 1.5195, 4.47], [4.761125, 1.5195, 10.087417], [9.832126, 0.0, 17.391134], [8.517133, 0.0, 22.983407], [3.937299, 1.5195, 17.211515], [14.808166, 1.5195, 22.789098], [13.666792, 0.0, 18.139738], [12.312067, 0.0, 23.699907], [7.72475, 1.5195, 18.256407], [6.387605, 1.5195, 23.842227], [5.59111, 0.0, 19.31788], [16.483263, 0.0, 24.855317], [11.36366, 1.5195, 19.179386], [10.039901, 1.5195, 24.776198], [10.78914, 0.0, 14.413359], [9.405869, 0.0, 19.944913], [8.091624, 0.0, 25.53602], [4.761918, 1.5195, 14.367389], [15.703561, 1.5195, 20.098523], [14.340801, 1.5195, 25.686809], [14.509349, 0.0, 15.29296], [13.122586, 0.0, 20.812881], [11.845438, 0.0, 26.423172], [8.53358, 1.5195, 15.349246], [7.243672, 1.5195, 20.990829], [5.872499, 1.5195, 26.545251], [6.423219, 0.0, 16.240646], [5.123026, 0.0, 21.833455], [15.95701, 0.0, 27.298249], [12.326712, 1.5195, 16.067276], [10.959615, 1.5195, 21.627252], [9.720102, 1.5195, 27.264577], [15.773888, 0.0, 18.562079], [14.390582, 0.0, 24.137457], [9.554895, 1.5195, 18.54374], [8.23238, 1.5195, 24.127381], [12.648775, 0.0, 14.984826], [11.238958, 0.0, 20.523468], [9.950024, 0.0, 26.144857], [6.626814, 1.5195, 15.106105], [5.378923, 1.5195, 20.721693], [16.267016, 1.5195, 26.223265], [6.823574, 0.0, 17.985739], [5.489146, 0.0, 23.57066], [12.68073, 1.5195, 17.849885], [11.328689, 1.5195, 23.415377], [9.437946, 0.0, 15.649534], [8.131819, 0.0, 21.245408], [6.775571, 0.0, 26.777936], [3.286042, 1.5195, 15.519821], [14.132876, 1.5195, 21.118929], [12.832784, 1.5195, 26.818499]]}}, "run_times": ["r²SCAN relaxation of a strained layer in the DFT code, 2 runs (20 atoms): 27 to 57 s each on 16 vCPUs (AMD EPYC, Intel Xeon).", "r²SCAN bands and permittivity of a strained layer in the DFT code, 2 runs (20 atoms): 68 to 83 s each on 16 vCPUs (AMD EPYC).", "r²SCAN, HSE06, dielectric-dependent hybrid and spin–orbit levels of a strained layer in the DFT code, 2 runs (20 atoms): 134 to 156 s each on 16 vCPUs (AMD EPYC, Intel Xeon).", "r²SCAN relaxation of the superlattice (100 atoms): 169 s on 16 vCPUs (AMD EPYC)."]}